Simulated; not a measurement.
{"material": "amorphous Lu₀.₉Al₀.₁O₁.₅ on monolayer MoS₂", "family": "amorphous insulators on monolayer channels", "design": {"channel": "MoS2", "host": "Lu", "guest": "Al", "share": 0.1, "nitrogen": 0}, "what": "one periodic stack of partly crystallised Lu₀.₉Al₀.₁O₁.₅ and monolayer MoS₂, with two interfaces", "formula": "Al4Lu40Mo12H8O70S24", "method": "A stack is periodic, with one perfect trigonal prismatic sheet of 12 formula units between the two faces of a film of the insulator. The film was melted and quenched alone by the learned potential PET-MAD, with every mass set to 25 u, and four hydrogens on each face, which extra anions balance (two H₂O in an oxide). Restraints kept it within 21 Å, the anions apart, and each hydrogen on an anion near its face. That potential, with D3's dispersion, laid the sheet on the film and set the stack's height. Then r²SCAN+rVV10 relaxed its atoms for up to about eight steps at Γ, and r²SCAN at one other k-point lined up the sheet and the film's middle by the potentials at their atoms. The insulator's edges are medians over 6 cells of the glass alone, which PET-MAD quenched and r²SCAN relaxed. They are from PBE0 with 1/ε∞ of exact exchange, in one snapshot of PET-MAD's zero-point and 300 K vibrations. The sheet is cut from the 2H crystal, as r²SCAN+rVV10 relaxes that. Its edges are the free sheet's in HSE06, each moved as spin–orbit coupling moves r²SCAN's. The code is our DFT code, but for the crystal, the spin–orbit shifts and the glass's ε∞, which are VASP's.", "check_against_measurements": {"summary": "This method failed its check, against 20 barriers for holes by photoemission on MoS₂ and WS₂ of one or more layers. A change of insulator was 1.31 eV off (root mean square), where 0.5 was allowed and predicting no change gives 1.28. The values were 1.0 eV off, and the worst, one each of TiO₂ and ZnO, 2.5 eV. Three changes of channel on silica were 0.95 eV off, against 0.57. Six conduction edges by internal photoemission were from 0.4 eV too low to 1.4 eV too high. These figures are from before hydrogen was tethered to the anions in the melt. The channel's gap, which the barrier for electrons subtracts, is unchecked, as are the density, the permittivity and the bonds.", "properties": {}}, "caveats": ["The barriers rest on the dipoles of the film's faces, which the potential and the assumed amount of hydrogen set, and the standard errors leave that out. The potential feels no long-range field, and nothing keeps a film unpolarised. So a stack's barriers are for the film's middle, between faces whose own can differ by 2 eV. An insulator that is grown on a sheet may meet it quite differently, and its screening of the sheet's gap isn't included.", "A stack has a gap if r²SCAN gives it over 0.3 eV at its one k-point. The others are averaged in, and the mean is unsound if they are the majority.", "By our own rule, a cell is partly crystallised if its cations' strongest Bragg peak is over half a perfect crystal's. Glassy ones have 0.15 to 0.4 of it, and some lie between.", "The hybrid's gaps of these glasses can miss those of real films by about 2 eV either way. Silica's is 9.9 eV against a measured 8.9 (Afanas'ev and Stesmans, 2000).", "The quick quench leaves defects in some films, such as molecules of water, or silicon with under four anions."], "this_stack": {"electron_barrier_ev": 2.842, "hole_barrier_ev": 0.793, "r2scan_gap_at_one_k_point_ev": 1.486}, "mean_of_all_stacks": {"electron_barrier_ev": 3.189, "hole_barrier_ev": 0.446, "percent_with_a_gap": 100.0}, "partly_crystallised": true, "strongest_bragg_peak_of_the_cations": 0.588, "closest_pair_across_without_hydrogen": {"atoms": "S–O", "angstrom": 3.05}, "hydrogens_on_no_anion": 0, "oxygens_with_two_or_more_hydrogens": 1, "quench_ps": 15.3, "structure_from_learned_potential": {"lattice_angstrom": [[11.0, 0.0, 0.0], [-5.5, 9.526, 0.0], [0.0, 0.0, 25.674]], "sites_fractional": [["Mo", 0.1613, 0.6635, 0.0649], ["S", 0.8284, 0.3293, 0.0042], ["S", 0.8264, 0.3291, 0.1253], ["Mo", 0.3291, 0.9964, 0.0635], ["S", 0.9947, 0.6616, 0.0038], ["S", 0.9937, 0.6631, 0.125], ["Mo", 0.161, 0.1628, 0.0639], ["S", 0.8272, 0.8293, 0.0034], ["S", 0.8275, 0.8294, 0.1241], ["Mo", 0.3288, 0.4966, 0.0649], ["S", 0.994, 0.1635, 0.0039], ["S", 0.994, 0.1616, 0.125], ["Mo", 0.495, 0.8298, 0.0642], ["S", 0.16, 0.495, 0.006], ["S", 0.1612, 0.4965, 0.1255], ["Mo", 0.4956, 0.3294, 0.0639], ["S", 0.1615, 0.9963, 0.003], ["S", 0.1622, 0.9953, 0.1236], ["Mo", 0.6611, 0.6622, 0.0641], ["S", 0.3284, 0.3305, 0.0037], ["S", 0.3296, 0.3298, 0.1245], ["Mo", 0.8276, 0.9963, 0.0641], ["S", 0.4942, 0.6625, 0.0039], ["S", 0.4958, 0.6642, 0.1249], ["Mo", 0.6611, 0.1625, 0.0642], ["S", 0.3279, 0.8285, 0.0036], ["S", 0.3292, 0.8312, 0.1247], ["Mo", 0.8276, 0.4956, 0.0644], ["S", 0.4956, 0.1632, 0.0033], ["S", 0.4943, 0.1627, 0.1244], ["Mo", 0.9941, 0.8288, 0.0636], ["S", 0.662, 0.4963, 0.0035], ["S", 0.6611, 0.496, 0.1246], ["Mo", 0.993, 0.3279, 0.0653], ["S", 0.6612, 0.9962, 0.0035], ["S", 0.6613, 0.9964, 0.1247], ["O", 0.5592, 0.7607, 0.5122], ["Lu", 0.5015, 0.7971, 0.7748], ["Lu", 0.6142, 0.9478, 0.547], ["O", 0.901, 0.6008, 0.4165], ["Lu", 0.266, 0.1174, 0.6491], ["Lu", 0.7886, 0.5261, 0.7706], ["O", 0.2493, 0.6266, 0.7917], ["Lu", 0.9034, 0.3499, 0.6769], ["O", 0.0338, 0.9058, 0.5214], ["O", 0.4509, 0.3114, 0.6068], ["Lu", 0.9905, 0.8279, 0.4399], ["O", 0.3587, 0.4551, 0.5459], ["O", 0.042, 0.5669, 0.6931], ["O", 0.3702, 0.8224, 0.7151], ["O", 0.4193, 0.5042, 0.2909], ["Al", 0.5921, 0.6192, 0.3136], ["O", 0.3692, 0.7848, 0.3283], ["Lu", 0.342, 0.6536, 0.5384], ["O", 0.9933, 0.7418, 0.7464], ["Lu", 0.5869, 0.8888, 0.3331], ["Lu", 0.8919, 0.4796, 0.5628], ["O", 0.4847, 0.6328, 0.8249], ["Lu", 0.6442, 0.7525, 0.4381], ["Lu", 0.3293, 0.4155, 0.4616], ["O", 0.405, 0.2262, 0.322], ["Al", 0.5216, 0.4625, 0.5662], ["O", 0.6529, 0.4236, 0.5368], ["O", 0.0078, 0.1254, 0.324], ["O", 0.6181, 0.3076, 0.4011], ["O", 0.2454, 0.3236, 0.3848], ["Lu", 0.4537, 0.9498, 0.6453], ["O", 0.8368, 0.1346, 0.6927], ["O", 0.6546, 0.1294, 0.5028], ["O", 0.4532, 0.6247, 0.7193], ["O", 0.2794, 0.5759, 0.4502], ["O", 0.7031, 0.8001, 0.2931], ["O", 0.9481, 0.69, 0.5792], ["O", 0.1203, 0.5986, 0.5386], ["Lu", 0.1717, 0.3723, 0.6032], ["Lu", 0.2173, 0.8916, 0.7344], ["O", 0.9419, 0.0812, 0.7798], ["O", 0.705, 0.8646, 0.7385], ["O", 0.1668, 0.7895, 0.4597], ["O", 0.8711, 0.9092, 0.4006], ["Lu", 0.3014, 0.5732, 0.3532], ["O", 0.4327, 0.1, 0.7011], ["O", 0.2109, 0.5294, 0.8881], ["O", 0.8768, 0.4045, 0.4866], ["O", 0.7387, 0.322, 0.7319], ["O", 0.1856, 0.1595, 0.2295], ["O", 0.1188, 0.6016, 0.3692], ["O", 0.5878, 0.3725, 0.8004], ["Lu", 0.5966, 0.329, 0.6666], ["Lu", 0.7051, 0.4814, 0.4557], ["Lu", 0.2501, 0.8408, 0.3779], ["O", 0.8884, 0.22, 0.413], ["O", 0.5941, 0.1575, 0.6143], ["Lu", 0.9079, 0.8792, 0.7531], ["Lu", 0.1777, 0.1181, 0.5213], ["O", 0.6773, 0.1232, 0.3291], ["Lu", 0.4744, 0.4666, 0.7646], ["O", 0.1126, 0.1523, 0.6069], ["O", 0.5281, 0.676, 0.3669], ["Lu", 0.3762, 0.1917, 0.4053], ["O", 0.6303, 0.9023, 0.6288], ["Lu", 0.1468, 0.2314, 0.744], ["Lu", 0.5096, 0.1919, 0.5442], ["Lu", 0.9321, 0.6026, 0.3377], ["Lu", 0.8817, 0.0442, 0.6288], ["O", 0.5396, 0.5191, 0.4425], ["Lu", 0.0337, 0.1376, 0.408], ["Lu", 0.6283, 0.718, 0.6673], ["O", 0.0045, 0.9124, 0.2389], ["O", 0.418, 0.0284, 0.4063], ["Lu", 0.9506, 0.685, 0.662], ["Lu", 0.6414, 0.1214, 0.4174], ["O", 0.1607, 0.0547, 0.4337], ["Lu", 0.2467, 0.5933, 0.6976], ["O", 0.3579, 0.3034, 0.708], ["Lu", 0.8934, 0.2233, 0.5046], ["O", 0.3923, 0.8631, 0.5648], ["O", 0.0572, 0.8296, 0.349], ["O", 0.6329, 0.6237, 0.5956], ["O", 0.7042, 0.5476, 0.3218], ["O", 0.7912, 0.7046, 0.8113], ["Lu", 0.0742, 0.5677, 0.4521], ["Al", 0.3031, 0.5283, 0.8355], ["O", 0.7894, 0.7056, 0.4809], ["O", 0.1859, 0.8676, 0.649], ["Al", 0.7816, 0.0507, 0.7529], ["Lu", 0.169, 0.8247, 0.5527], ["Lu", 0.2617, 0.2924, 0.2989], ["Lu", 0.9199, 0.9048, 0.3143], ["O", 0.0981, 0.2504, 0.4893], ["O", 0.6191, 0.9244, 0.413], ["O", 0.3883, 0.2488, 0.4877], ["O", 0.2674, 0.3761, 0.8013], ["O", 0.1274, 0.0303, 0.7214], ["O", 0.1182, 0.3598, 0.686], ["O", 0.2994, 0.5921, 0.6196], ["Lu", 0.5461, 0.1671, 0.7751], ["Lu", 0.9041, 0.2576, 0.3288], ["O", 0.1301, 0.4064, 0.2978], ["Lu", 0.6285, 0.3182, 0.3197], ["O", 0.8508, 0.4039, 0.3031], ["O", 0.8056, 0.4547, 0.6383], ["O", 0.2964, 0.0509, 0.5689], ["O", 0.8657, 0.8473, 0.6551], ["O", 0.6792, 0.5554, 0.7093], ["O", 0.6353, 0.035, 0.7856], ["O", 0.8348, 0.011, 0.5467], ["O", 0.3409, 0.9935, 0.8058], ["Lu", 0.8237, 0.7841, 0.555], ["O", 0.9509, 0.3123, 0.5891], ["H", 0.1063, 0.0489, 0.2303], ["H", 0.9499, 0.8742, 0.2077], ["H", 0.1309, 0.4559, 0.2668], ["H", 0.2304, 0.1809, 0.1958], ["H", 0.1989, 0.4856, 0.9213], ["H", 0.711, 0.6948, 0.8305], ["H", 0.3138, 0.9803, 0.8418], ["H", 0.1799, 0.6374, 0.8106]]}, "structure_after_r2scan": {"lattice_angstrom": [[11.0, 0.0, 0.0], [-5.5, 9.526, 0.0], [0.0, 0.0, 25.674]], "sites_fractional": [["Mo", 0.1583, 0.6357, 0.0681], ["S", 0.8261, 0.3022, 0.0073], ["S", 0.8244, 0.3021, 0.1291], ["Mo", 0.3257, 0.9688, 0.067], ["S", 0.9922, 0.6349, 0.0068], ["S", 0.9917, 0.6364, 0.1287], ["Mo", 0.1589, 0.1359, 0.0672], ["S", 0.8249, 0.8022, 0.0064], ["S", 0.8244, 0.8015, 0.1274], ["Mo", 0.3255, 0.4694, 0.0677], ["S", 0.992, 0.1368, 0.0069], ["S", 0.9923, 0.1341, 0.1288], ["Mo", 0.492, 0.8019, 0.0675], ["S", 0.1569, 0.4678, 0.0084], ["S", 0.1592, 0.4694, 0.1293], ["Mo", 0.4922, 0.3024, 0.067], ["S", 0.1588, 0.9691, 0.0061], ["S", 0.1595, 0.9688, 0.1273], ["Mo", 0.6577, 0.6349, 0.0671], ["S", 0.3253, 0.3032, 0.0063], ["S", 0.3263, 0.3027, 0.1276], ["Mo", 0.8255, 0.9693, 0.0673], ["S", 0.4911, 0.6352, 0.0064], ["S", 0.4921, 0.6357, 0.1285], ["Mo", 0.6587, 0.1356, 0.0678], ["S", 0.3247, 0.801, 0.0066], ["S", 0.3259, 0.803, 0.1284], ["Mo", 0.8254, 0.469, 0.0678], ["S", 0.4928, 0.1356, 0.0064], ["S", 0.4912, 0.1356, 0.1282], ["Mo", 0.9921, 0.8021, 0.067], ["S", 0.6594, 0.4689, 0.0065], ["S", 0.6579, 0.4686, 0.1283], ["Mo", 0.9915, 0.3016, 0.0687], ["S", 0.6586, 0.9692, 0.0067], ["S", 0.6588, 0.9686, 0.1284], ["O", 0.5636, 0.7753, 0.5104], ["Lu", 0.4977, 0.805, 0.7758], ["Lu", 0.6183, 0.96, 0.5478], ["O", 0.9019, 0.61, 0.4142], ["Lu", 0.2698, 0.1296, 0.6482], ["Lu", 0.7869, 0.533, 0.7739], ["O", 0.244, 0.6285, 0.792], ["Lu", 0.9053, 0.3599, 0.6761], ["O", 0.0394, 0.9124, 0.5211], ["O", 0.4554, 0.3252, 0.6069], ["Lu", 0.9954, 0.8367, 0.4392], ["O", 0.3643, 0.4682, 0.5445], ["O", 0.0426, 0.5804, 0.6898], ["O", 0.3703, 0.8315, 0.716], ["O", 0.4193, 0.5117, 0.2877], ["Al", 0.5925, 0.6273, 0.3099], ["O", 0.3697, 0.7907, 0.3238], ["Lu", 0.3446, 0.6668, 0.5364], ["O", 0.9897, 0.7465, 0.7477], ["Lu", 0.5864, 0.8985, 0.3289], ["Lu", 0.8988, 0.4954, 0.5618], ["O", 0.4781, 0.6383, 0.8259], ["Lu", 0.6456, 0.7621, 0.4355], ["Lu", 0.3333, 0.4262, 0.4602], ["O", 0.4081, 0.2369, 0.3198], ["Al", 0.5266, 0.476, 0.5663], ["O", 0.6561, 0.4369, 0.536], ["O", 0.0093, 0.1348, 0.322], ["O", 0.6208, 0.3167, 0.3991], ["O", 0.2471, 0.3309, 0.383], ["Lu", 0.4569, 0.9615, 0.6461], ["O", 0.8402, 0.145, 0.6938], ["O", 0.6578, 0.1388, 0.5013], ["O", 0.4527, 0.633, 0.7198], ["O", 0.2832, 0.5861, 0.4478], ["O", 0.7039, 0.8092, 0.2887], ["O", 0.9484, 0.7034, 0.5835], ["O", 0.125, 0.6191, 0.5366], ["Lu", 0.1744, 0.3819, 0.6015], ["Lu", 0.2106, 0.8946, 0.7321], ["O", 0.9414, 0.0886, 0.78], ["O", 0.7011, 0.8726, 0.7399], ["O", 0.1705, 0.7991, 0.4518], ["O", 0.8735, 0.9175, 0.3989], ["Lu", 0.3029, 0.5794, 0.3511], ["O", 0.441, 0.1155, 0.7009], ["O", 0.2062, 0.5173, 0.8915], ["O", 0.8804, 0.417, 0.486], ["O", 0.7429, 0.3344, 0.7334], ["O", 0.1999, 0.1511, 0.2317], ["O", 0.1187, 0.6064, 0.3654], ["O", 0.5839, 0.3807, 0.8008], ["Lu", 0.5954, 0.3344, 0.6669], ["Lu", 0.7076, 0.4903, 0.4543], ["Lu", 0.251, 0.8506, 0.3724], ["O", 0.8905, 0.2311, 0.4117], ["O", 0.5967, 0.1667, 0.6135], ["Lu", 0.9051, 0.8862, 0.7522], ["Lu", 0.1809, 0.1265, 0.519], ["O", 0.6802, 0.1348, 0.3263], ["Lu", 0.471, 0.4739, 0.7647], ["O", 0.1149, 0.1624, 0.6068], ["O", 0.5311, 0.6863, 0.3633], ["Lu", 0.3784, 0.2003, 0.4031], ["O", 0.6333, 0.9132, 0.6299], ["Lu", 0.1442, 0.2383, 0.7423], ["Lu", 0.5157, 0.2054, 0.5431], ["Lu", 0.933, 0.6109, 0.3351], ["Lu", 0.8861, 0.0526, 0.6305], ["O", 0.5423, 0.5295, 0.4396], ["Lu", 0.038, 0.1499, 0.4067], ["Lu", 0.6257, 0.7299, 0.6671], ["O", 0.9989, 0.9118, 0.2363], ["O", 0.4206, 0.037, 0.4004], ["Lu", 0.9176, 0.6736, 0.6645], ["Lu", 0.6423, 0.129, 0.4158], ["O", 0.1616, 0.0634, 0.4326], ["Lu", 0.2471, 0.6035, 0.6956], ["O", 0.3581, 0.3127, 0.7082], ["Lu", 0.8965, 0.2352, 0.5042], ["O", 0.3966, 0.8744, 0.5655], ["O", 0.057, 0.8391, 0.3434], ["O", 0.6388, 0.6368, 0.596], ["O", 0.7059, 0.557, 0.3182], ["O", 0.7841, 0.7127, 0.8112], ["Lu", 0.0781, 0.5794, 0.4492], ["Al", 0.2969, 0.5307, 0.8356], ["O", 0.7921, 0.7158, 0.4796], ["O", 0.2051, 0.8914, 0.6472], ["Al", 0.7807, 0.0588, 0.7536], ["Lu", 0.1721, 0.8383, 0.5607], ["Lu", 0.261, 0.2974, 0.2965], ["Lu", 0.9164, 0.9132, 0.3157], ["O", 0.1003, 0.2601, 0.4883], ["O", 0.622, 0.9335, 0.4084], ["O", 0.3923, 0.2587, 0.4857], ["O", 0.2629, 0.3801, 0.8009], ["O", 0.1262, 0.0377, 0.7201], ["O", 0.1201, 0.3713, 0.6849], ["O", 0.3028, 0.6028, 0.6182], ["Lu", 0.5449, 0.1756, 0.7754], ["Lu", 0.9066, 0.2688, 0.3275], ["O", 0.131, 0.413, 0.2951], ["Lu", 0.6301, 0.3259, 0.3174], ["O", 0.8533, 0.4134, 0.2994], ["O", 0.8013, 0.4556, 0.6363], ["O", 0.3027, 0.0676, 0.5678], ["O", 0.8637, 0.8569, 0.66], ["O", 0.6904, 0.5679, 0.7085], ["O", 0.6342, 0.0441, 0.7863], ["O", 0.8396, 0.021, 0.5481], ["O", 0.337, 0.9996, 0.8036], ["Lu", 0.826, 0.7968, 0.5527], ["O", 0.9566, 0.3285, 0.5875], ["H", 0.0891, 0.0167, 0.2311], ["H", 0.9342, 0.889, 0.2078], ["H", 0.1343, 0.4679, 0.2653], ["H", 0.2753, 0.1437, 0.2155], ["H", 0.169, 0.4356, 0.9131], ["H", 0.7034, 0.7056, 0.8291], ["H", 0.2992, 0.9986, 0.8374], ["H", 0.1701, 0.6402, 0.8067]]}, "definitions": "The barrier for holes is the channel's valence edge less the insulator's, and that for electrons is the insulator's conduction edge less the channel's. By our own rule, the glass's valence edge passes over one filled level for every 20 anions, which in oxides usually puts it 0.2 to 0.7 eV under the highest, and with nitrogen can put it further. Its conduction edge passes over up to as many empty levels that are spread over fewer than ten atoms.", "run_times": ["r²SCAN and HSE06 on the channel in our DFT code, 2 runs (3 to 12 atoms): 8 to 30 s each on 16 vCPUs (AMD EPYC, Intel Xeon).", "melt, quench and vibrations of the glass with PET-MAD, 6 runs (100 atoms): 1,459 to 2,030 s each on 4 vCPUs (AMD EPYC, Intel Xeon).", "r²SCAN relaxation of the glass in our DFT code, 6 runs (100 atoms): 178 to 624 s each on 16 vCPUs (AMD EPYC, Intel Xeon).", "levels of the glass in our DFT code, once with HSE06 and twice with dielectric-dependent PBE0, 6 runs (100 atoms): 453 to 827 s each on 16 vCPUs (AMD EPYC, Intel Xeon).", "melt and quench of the film with PET-MAD, 16 runs (122 atoms): 729 to 2,105 s each on 4 vCPUs (AMD EPYC, Intel Xeon).", "relaxation of the sheet on the film with PET-MAD and D3, 16 runs (158 atoms): 280 to 616 s each on 4 vCPUs (AMD EPYC, Intel Xeon).", "r²SCAN+rVV10 relaxation of the stack in our DFT code, 16 runs (158 atoms): 95 to 241 s each on 16 vCPUs (AMD EPYC, Intel Xeon)."]}